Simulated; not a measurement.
{"formula": "CsKCa2As2", "space_group": "P4mm", "property": "effective masses", "method": {"name": "r²SCAN+rVV10 without spin–orbit coupling or phonons, as the bare bands' conductivity masses, averaged over each edge's carriers at 300 K", "program": "The DFT code and BoltzTraP2 26.3.1", "known_error": "In our tests against HSE06 with spin–orbit coupling, r²SCAN's mean masses were 8% off for the electrons of 12 semiconductors and 13% off for the holes of nine, which were mostly too light."}, "notes": ["A carrier's mass is the harmonic mean over directions.", "The distance to the next band is the least at one k-point, among the states within 0.1 eV of the edge.", "The remaining notes are on the crystal's structure and ground state.", "The gap in r²SCAN+rVV10 is typically 20 to 30% too narrow, by our tests."], "values": {"electron_mass_mₑ": 0.28, "electron_masses_by_direction_mₑ": {"in the ab plane": 0.25, "along c": 0.36}, "electron_density_of_states_mass_mₑ": 0.28, "effective_density_of_conduction_states_at_300_K_per_cm3": 3.6e+18, "conduction_bottom_at": "Γ", "distance_to_the_next_conduction_band_eV": 0.53, "hole_mass_mₑ": 1.0, "hole_masses_by_direction_mₑ": {"in the ab plane": 2.1, "along c": 0.51}, "hole_density_of_states_mass_mₑ": 1.2, "effective_density_of_valence_states_at_300_K_per_cm3": 3.2e+19, "valence_top_at": "M", "distance_to_the_next_valence_band_eV": 0.23}, "structure": {"cell": {"a": 5.12, "c": 7.951}, "sites": [["Cs", "1a", 0, 0, 0], ["K", "1b", 0.5, 0.5, 0.2531], ["Ca", "2c", 0.5, 0, 0.6253], ["As", "1a", 0, 0, 0.4423], ["As", "1b", 0.5, 0.5, 0.8122]], "relaxed_in": "r²SCAN+rVV10", "starting_structure": "a calculated one from the Open Quantum Materials Database"}, "ground_state": {"method": "r²SCAN+rVV10", "program": "dft", "energy_above_hull_meV_per_atom": 13, "magnetic_order": "none"}, "run_times": {"this_property": ["r²SCAN+rVV10 single point with band energies, 3 runs (6 atoms, 75 k-points): from 13 s (bands at 39 k-points) to 18 s (bands at 69 k-points) on 4 vCPUs (Intel Xeon), summing to 49 s.", "r²SCAN+rVV10 single point with band energies, 3 runs (6 atoms, 75 k-points): from 11 s to 15 s (both of those: bands at 320 k-points) on 16 vCPUs (Intel Xeon), summing to 40 s.", "BoltzTraP2, band interpolation and Boltzmann transport (6 atoms, 5 bands, 341 irreducible k-points): 10 s on 4 vCPUs (AMD EPYC).", "Together these used 15 vCPU-minutes."]}}